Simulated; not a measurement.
{"series": "The residual resistivity of Mo (bcc) with V on sites of Mo", "what_changes": "their number", "about": "These values are gathered from the members' own records, and the series may have further members that aren't given here. A pair of members is compared in the methods that have both. The methods disagree on it if two put it in opposite orders, each by more than any stated margin, and it's otherwise too close to tell if one is within that margin. Signs are counted likewise. A percentage is null where the mean size is within the margin. Agreement between methods doesn't show that they're right.", "quantities": [{"quantity": "the residual resistivity, in µΩ·cm", "methods_and_checks": ["The Kubo–Greenwood formula on plane-wave DFT in VASP, with our own extrapolation from an added scattering rate η to none, in three random supercells of about 200 sites, with their atoms at rest after relaxations by a learned potential and then PBEsol. The cells' scatter leaves a value unsure by several per cent or more, in all the methods alike, so close members' order is unsure. We didn't calculate whether a crystal would hold so much disorder. We compared about 680 of our results with about 3 defects for each 100 sites, in PBEsol, with the dilute limit by another method and program, which they needn't match exactly. In hosts with ample carriers, about 530 defects with no spin gave a median of 0.99 times that limit, with four fifths between 0.78 and 1.22 times, and all between 0.3 and 2.5. Another 70 weak scatterers, whose limit is under 5 µΩ·cm, gave 0.8 to 2.3 times, and 34 that were run with spin 0.2 to 1.9. In semimetals and other hosts with few carriers, 46 gave 0.1 to 3.3 times. That leaves out the cases that we call unresolved and ten whose guests lay in another place, and no larger amount was compared. The functionals share these errors, so their spread is no bound on them. This method narrowly passed its lab check on crystals. r²SCAN (or PBEsol, for three with moments) was off by a factor of 1.32 on average, where our limit for passing is 1.35, against the measured residual resistivities of 21 crystals with 2 to 26% of vacancies or solutes. It gave 0.6 to 1.3 times the measured value, but 3.5 times for one nitride whose perfect crystal is unstable. It put in the right order all ten pairs that differ only in amount, and whose measured values differ by over 20%. None had interstitials or exchanged atoms, and none was of NiAl, TiN, Ru, Mo, Rh or Ir."], "members": [{"member": "6.0 for each 100 of all its sites", "note": "In PBEsol and LDA a higher range of η moves the value by over 20%.", "r²SCAN": 1.5, "PBEsol": 1.5, "LDA": 1.4}, {"member": "25.0 for each 100 of all its sites", "r²SCAN": 6.3, "PBEsol": 5.5, "LDA": 5.1}], "agreement": {"margin": 2.0, "all methods": {"on_each_member's_sign": {"agree": 1, "disagree": 0, "too_close_to_tell": 1}, "on_each_pair's_order": {"agree": 1, "disagree": 0}}, "PBEsol against r²SCAN": {"on_each_member's_sign": {"agree": 1, "disagree": 0, "too_close_to_tell": 1}, "on_each_pair's_order": {"agree": 1, "disagree": 0}, "mean_difference": -0.4, "mean_absolute_difference_as_percent_of_the_mean_size": 10.3, "mean_absolute_difference_in_changes_between_members_as_percent_of_their_mean_size": 16.7}, "LDA against r²SCAN": {"on_each_member's_sign": {"agree": 1, "disagree": 0, "too_close_to_tell": 1}, "on_each_pair's_order": {"agree": 1, "disagree": 0}, "mean_difference": -0.65, "mean_absolute_difference_as_percent_of_the_mean_size": 16.7, "mean_absolute_difference_in_changes_between_members_as_percent_of_their_mean_size": 22.9}}}]}